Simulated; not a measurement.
{"formula": "VMoGaC", "space_group": "P-3m1", "property": "orbital make-up of the electronic states", "method": {"name": "r²SCAN, with Löwdin's projections of the states", "program": "our DFT code", "known_error": "In our tests on 61 crystals, our DFT code and VASP agreed within 0.05 eV on a centre and 1 point on a share nine times in ten, but another choice of orbitals often changes a share by 10 to 60% of itself, and typically moves a centre by 0.1 eV, or by 0.3 for an early metal's d and 0.7 for a metal's p."}, "notes": ["Our DFT code projects the states on free atoms' orbitals, made orthogonal by Löwdin's method, and our own script averages over energy, so counts and shares are approximate.", "A shell's centre is the mean energy of the middle 80% of its filled states, over all its element's atoms, and its marks are the means around their 10% and 90% points. Its count includes its share of the bonds, so a formally empty shell has one too.", "Energies are from the Fermi level, and states are counted down to −17 eV. A shell may have gaps between its marks, so its centre is a mean and needn't be a level. Weight in a distant band can pull a mark far out, and the centre too.", "Densities of states are of both spins, and are converged to about 5%, except beside narrow peaks and in dips. Those at the Fermi level are averaged over about 0.1 eV, so beside a steep edge they take in its tail.", "The rest of the states lies in shells that aren't named, such as most elements' outer s, or in no orbital, as between the atoms. Most metals' empty p shells aren't projected on, so their neighbours' counts and shares take in part of that weight."], "values": {"filled_shells": {"V 3d": {"electrons_per_atom": 3.9, "centre_eV": -2.63, "lower_mark_eV": -6.5, "upper_mark_eV": -0.4}, "Mo 4d": {"electrons_per_atom": 5.2, "centre_eV": -3.57, "lower_mark_eV": -8.1, "upper_mark_eV": -0.6}, "Ga 4s": {"electrons_per_atom": 1.1, "centre_eV": -6.84, "lower_mark_eV": -9.7, "upper_mark_eV": -3.5}, "Ga 4p": {"electrons_per_atom": 2.2, "centre_eV": -3.67, "lower_mark_eV": -8.2, "upper_mark_eV": -1.6}, "C 2p": {"electrons_per_atom": 3.2, "centre_eV": -5.15, "lower_mark_eV": -6.8, "upper_mark_eV": -3.4}}, "states_at_the_fermi_level_per_eV_per_atom": 0.42, "mean_states_per_eV_per_atom_in_ranges_from_the_fermi_level": {"−1.5 to 0 eV": 0.42, "−0.3 to 0 eV": 0.51, "0 to 0.3 eV": 0.52, "0 to 1.5 eV": 0.83}, "shares_at_the_fermi_level_percent": {"V 3d": 50, "Mo 4d": 39, "Ga 4p": 6, "C 2p": 3, "the rest": 2}, "states_at_the_fermi_level_per_eV_per_atom_of_its_element": {"V 3d": 0.83, "Mo 4d": 0.65, "Ga 4s": 0.008, "Ga 4p": 0.093, "C 2p": 0.051}}, "structure": {"cell": {"a": 2.975, "c": 13.021}, "sites": [["V", "2d", "1/3", "2/3", 0.0826], ["Mo", "2d", "1/3", "2/3", 0.4058], ["Ga", "2d", "1/3", "2/3", 0.7583], ["C", "1a", 0, 0, 0], ["C", "1b", 0, 0, 0.5]], "relaxed_in": "r²SCAN", "starting_structure": "a calculated one from the Open Quantum Materials Database"}, "ground_state": {"method": "r²SCAN", "program": "our DFT code", "energy_above_hull_meV_per_atom": 53, "magnetic_order": "none"}, "notes_on_the_results": {"notes": ["Within 1.5 eV of the Fermi level the density of states, per eV and atom and averaged over about 0.1 eV, is highest (1.25) at +0.95 eV. Within 1.5 eV of the Fermi level it is lowest (0.23) at −0.90 eV."]}, "run_times": {"this_property": ["Our DFT code, r²SCAN single point with density of states (8 atoms, 588 k-points, 3,125-point k-mesh for the density of states): 12 s on 16 vCPUs (Intel Xeon)."]}}